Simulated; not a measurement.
{"formula": "YSc2Zn2", "space_group": "P4/mbm", "property": "electric field gradients and quadrupole couplings", "method": {"name": "r²SCAN", "program": "dft", "known_error": "In our tests on 74 crystals, 83 quadrupole couplings of various elements lay typically 10% from the measured ones, and within 25% four times in five, though small ones can be far off."}, "notes": ["The gradients are for atoms at rest. Vzz is the tensor's principal value of largest size. A coupling is the size of eQVzz/h, for the isotope's tabulated quadrupole moment Q (Stone, IAEA, INDC(NDS)-0833, 2021)."], "caution": "Some of these results are doubtful; see the notes after them.", "values": {"sites": {"Y": {"Vzz_1e21_V_per_m2": 9.73, "asymmetry": 0.0}, "Sc": {"Vzz_1e21_V_per_m2": -2.12, "asymmetry": 0.32, "Vzz_axis": "along c", "isotope": "45Sc", "quadrupole_coupling_size_MHz": 11.3, "highest_NQR_line_MHz": 2.39}, "Zn": {"Vzz_1e21_V_per_m2": 4.93, "asymmetry": 0.07, "isotope": "67Zn", "quadrupole_coupling_size_MHz": 14.5, "highest_NQR_line_MHz": 4.36}}}, "structure": {"cell": {"a": 7.858, "c": 3.52}, "sites": [["Y", "2a", 0, 0, 0], ["Sc", "4h", 0.1703, 0.6703, 0.5], ["Zn", "4g", 0.3747, 0.8747, 0]], "relaxed_in": "r²SCAN", "starting_structure": "a calculated one from the Alexandria database"}, "ground_state": {"method": "r²SCAN", "program": "dft", "energy_above_hull_meV_per_atom": 91, "magnetic_order": "none"}, "notes_on_the_results": {"notes": ["At Y and Zn, a coarser mesh of k-points may change the gradient by up to a quarter, or by 0.04 × 10²¹ V/m² where it is small."]}, "run_times": {"this_property": ["r²SCAN single point with electric field gradients, 2 runs (10 atoms): 6 s (882 k-points) and 29 s (1,944 k-points) on 16 vCPUs."]}}